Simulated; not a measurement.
{"formula": "Cu2ZnSnSe4", "space_group": "I-42m", "property": "the electronic and static permittivities, Born charges and optical vibrations at Γ", "method": {"name": "the dielectric response, starting from the crystal as relaxed in B3LYP", "program": "our DFT code", "as_run": ["Our DFT code calculated the response to a field and the vibrations at Γ by perturbation theory in B3LYP, for the relaxed crystal. The force constants come from a coarser k-mesh than usual, on which soft polar vibrations come out too soft."], "in_general": "Perturbation theory gives the electronic permittivity and, except in most magnets, the Born charges. Where it can't take the ground state's functional, another stands in. Harmonic vibrations give the ions' part. Against measurements, r²SCAN's electronic permittivity was typically 5% off (HSE06's 2%), at worst 31% high or 66% low, and the top frequency 3%. Across 120 crystals, r²SCAN's static permittivity was typically 4% off below 20, and 21% above. Our DFT code gives the electrons' response and force constants. A repeat uses VASP. Our own scripts take slopes where runs give only forces or Berry phases, impose symmetry and sum rules, find the modes, and apply Gonze and Lee's formulas."}, "caution": "Some of these results are doubtful; see the notes after them.", "structure": {"cell": {"a": 5.81, "c": 11.712}, "sites": [["Cu", "4d", 0, 0.5, 0.25], ["Zn", "2a", 0, 0, 0], ["Sn", "2b", 0, 0, 0.5], ["Se", "8i", 0.2443, 0.2443, 0.131]], "relaxed_in": "B3LYP", "starting_structure": "a calculated one from the Materials Project"}, "values": {"electronic_permittivity": null, "static_permittivity": null, "refractive_index": null, "birefringence": null, "lowest_optical_vibration_at_Γ_in_cm⁻¹": null, "highest_vibration_at_Γ_without_the_longitudinal_shift_in_cm⁻¹": null, "highest_vibration_at_Γ_with_the_longitudinal_shift_in_cm⁻¹": null}, "notes_on_the_results": {"notes": ["Our DFT code calculated the response to a field and the vibrations at Γ by perturbation theory in B3LYP, for the relaxed crystal. The force constants come from a coarser k-mesh than usual, on which soft polar vibrations come out too soft.", "This tool's values are printed only as calculated, and are too unsure to count as results. The response to a field didn't converge with the k-points of our usual mesh, and no finer one was run.", "Electronic permittivity ε∞, with the ions held: 8.31 in the plane of a and b and 8.91 along c, with a mean of 8.51. Well below the gap and above the vibrations, the mean gives a refractive index of 2.917, and the birefringence is 0.101, with the higher index for a field along c.", "Born charges in e, as means over directions: Cu +1.22, Zn +2.34 (principal values +1.82, +2.59 and +2.59), Sn +2.85, Se −1.91 (principal values −2.61, −1.73 and −1.38).", "Static permittivity, with the ions free and the cell held: 12.1 in the plane of a and b and 11.3 along c, with a mean of 11.8. Of the 3.30 that the ions add to the mean, 1.19 comes from the vibration at 155 cm⁻¹ (kinetic energy 57% Se and 38% Cu), 0.73 from that at 173 cm⁻¹ (63% Se and 33% Zn) and 0.49 from that at 211 cm⁻¹ (57% Se and 42% Sn). The lowest vibration that adds 0.1 or more is at 125 cm⁻¹ (79% Cu and 15% Se), and adds 0.37. The polar vibrations' mean frequency, weighted by what each adds and taken over inverse squares, is 164 cm⁻¹.", "Optical vibrations at Γ, without the longitudinal shift, in cm⁻¹: 60* (×2), 62, 80*, 86* (×2), 125*, 136* (×2), 155, 155* (×2), 169, 173* (×2), 181, 181, 200*, 211* (×2), 225*. Those marked * are infrared-active. The lowest one's kinetic energy is 41% Cu, 30% Se, 15% Zn and 14% Sn, and the highest one's 49% Se and 45% Sn. With the field that a long polar wave brings, the highest frequency in any direction is 237 cm⁻¹, and that vibration's kinetic energy is 45% Se, 42% Sn and 13% Zn."], "on_the_method": {"caveats": ["This tool's values are printed only as calculated, and are too unsure to count as results.", "This is the stannite ordering. Neutron studies find the kesterite ordering, with Cu and Zn partly mixed."]}}, "run_times": {"this_calculation": ["Our DFT code, B3LYP DFPT Γ-point phonons with their ground state (8 atoms, 32 k-points): 14 min on 16 vCPUs (AMD EPYC).", "Our DFT code, B3LYP single point (8 atoms, 75 k-points): 49 s on 16 vCPUs (Intel Xeon).", "Our DFT code, B3LYP DFPT permittivity and Born charges with their ground state (8 atoms, 75 k-points): 11 min on 32 vCPUs (Intel Xeon).", "Together these used 9.8 vCPU-hours."]}}